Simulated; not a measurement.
{"formula": "HfAu3", "space_group": "Pmmn", "property": "formation and cohesive energy", "units": {"formation energy": "eV per atom", "cohesive energy": "eV per atom"}, "notes": ["These energies are for 0 K, without zero-point motion, and without spin–orbit coupling unless their method names it.", "The starting structure is a calculated one from the Materials Project, with 8 atoms in the primitive cell.", "A method without structure_from relaxed the crystal itself. Its time sums all of its runs on this crystal, with any search of magnetic orders. A method with structure_from starts from that ground state, whose runs its time leaves out, and so does one with relaxed_again_from, which then relaxes the crystal by its own method. Runs on elements and free atoms, which many crystals share, are mostly left out too. Machines differ, so like runs' times can differ severalfold. K-points are counted before symmetry."], "notes_on_several_methods": [{"methods": ["r²SCAN in our DFT code", "r²SCAN in VASP 6.6.1", "r²SCAN+rVV10", "r²SCAN+rVV10, corrected for spin–orbit coupling", "r²SCAN, corrected for spin–orbit coupling"], "note": "In tests, the formation energies of hafnium's oxides and nitrides differed by up to 0.07 eV per atom between programs that used the same functional."}], "calculated": {"learned potentials": [{"method": "MACE-MPA-0 (a learned potential that was trained on PBE), at its own relaxed structure and not DFT's", "program": "UPET 0.3.1; MACE 0.3.16; ASE 3.30", "values": {"formation energy": -0.484}, "vCPU_hours": 0.25, "longest_run": "The learned potentials MACE-MPA-0, PET-MAD, PET-OMat and PET-OMATPES, relaxation in each (8 atoms): 34 s on 4 vCPUs (AMD EPYC)", "time_is_shared_with": ["PET-MAD", "PET-OMATPES", "PET-OMat"]}, {"method": "PET-MAD (a learned potential that was trained on r²SCAN), at its own relaxed structure and not DFT's", "program": "UPET 0.3.1; MACE 0.3.16; ASE 3.30", "values": {"formation energy": -0.488}, "vCPU_hours": 0.25, "longest_run": "The learned potentials MACE-MPA-0, PET-MAD, PET-OMat and PET-OMATPES, relaxation in each (8 atoms): 34 s on 4 vCPUs (AMD EPYC)", "time_is_shared_with": ["PET-OMATPES", "PET-OMat", "MACE-MPA-0"]}, {"method": "PET-OMat (a learned potential that was trained on PBE), at its own relaxed structure and not DFT's", "program": "UPET 0.3.1; MACE 0.3.16; ASE 3.30", "values": {"formation energy": -0.504}, "vCPU_hours": 0.25, "longest_run": "The learned potentials MACE-MPA-0, PET-MAD, PET-OMat and PET-OMATPES, relaxation in each (8 atoms): 34 s on 4 vCPUs (AMD EPYC)", "time_is_shared_with": ["PET-MAD", "PET-OMATPES", "MACE-MPA-0"]}, {"method": "PET-OMATPES (a learned potential that was trained on r²SCAN), at its own relaxed structure and not DFT's", "program": "UPET 0.3.1; MACE 0.3.16; ASE 3.30", "values": {"formation energy": -0.511}, "vCPU_hours": 0.25, "longest_run": "The learned potentials MACE-MPA-0, PET-MAD, PET-OMat and PET-OMATPES, relaxation in each (8 atoms): 34 s on 4 vCPUs (AMD EPYC)", "time_is_shared_with": ["PET-MAD", "PET-OMat", "MACE-MPA-0"]}], "the local density approximation": [{"method": "LDA", "program": "our DFT code", "notes": ["Its PAW files were made for PBE, and in tests two programs' LDA formation energies typically differed by 0.01 eV per atom, and by 0.02 in oxides."], "values": {"formation energy": -0.549}, "vCPU_hours": 0.33, "longest_run": "Our DFT code, LDA single point (16 atoms, 120 k-points, spin-polarised, light settings): 26 s on 4 vCPUs (AMD EPYC)"}], "GGAs": [{"method": "AM05", "program": "VASP 6.6.1", "values": {"formation energy": -0.52}}, {"method": "BLYP", "program": "our DFT code", "values": {"formation energy": -0.471}, "vCPU_hours": 0.39, "longest_run": "Our DFT code, BLYP single point (16 atoms, 108 k-points, spin-polarised, light settings): 26 s on 4 vCPUs (AMD EPYC)"}, {"method": "PBE", "program": "VASP 6.6.1", "values": {"formation energy": -0.488}}, {"method": "PBE", "program": "our DFT code", "values": {"formation energy": -0.487}, "vCPU_hours": 0.33, "longest_run": "Our DFT code, PBE single point (16 atoms, 108 k-points, spin-polarised, light settings): 26 s on 4 vCPUs (AMD EPYC)"}, {"method": "PBEsol", "program": "our DFT code", "values": {"formation energy": -0.527}, "vCPU_hours": 0.31, "longest_run": "Our DFT code, PBEsol single point (16 atoms, 120 k-points, spin-polarised, light settings): 32 s on 4 vCPUs (AMD EPYC)"}, {"method": "PBEsol", "program": "VASP 6.6.1", "values": {"formation energy": -0.53}}, {"method": "revPBE", "program": "our DFT code", "values": {"formation energy": -0.471}, "vCPU_hours": 0.33, "longest_run": "Our DFT code, revPBE single point (16 atoms, 108 k-points, spin-polarised, light settings): 23 s on 4 vCPUs (AMD EPYC)"}, {"method": "RPBE", "program": "our DFT code", "values": {"formation energy": -0.464}, "vCPU_hours": 0.51, "longest_run": "Our DFT code, RPBE single point (16 atoms, 108 k-points, spin-polarised, light settings): 45 s on 4 vCPUs (Intel Xeon)"}], "GGAs with dispersion forces": [{"method": "BEEF-vdW", "program": "VASP 6.6.1", "values": {"formation energy": -0.409}}, {"method": "optB86b-vdW", "program": "VASP 6.6.1", "values": {"formation energy": -0.514}}, {"method": "optB88-vdW", "program": "VASP 6.6.1", "values": {"formation energy": -0.504}}, {"method": "PBE+D3", "program": "our DFT code", "values": {"formation energy": -0.503}, "vCPU_hours": 0.44, "longest_run": "Our DFT code, PBE+D3 single point (16 atoms, 108 k-points, spin-polarised, light settings): 43 s on 4 vCPUs (Intel Xeon)"}, {"method": "rev-vdW-DF2", "program": "VASP 6.6.1", "values": {"formation energy": -0.513}}, {"method": "revPBE+D3", "program": "our DFT code", "values": {"formation energy": -0.497}, "vCPU_hours": 0.47, "longest_run": "Our DFT code, revPBE+D3 single point (16 atoms, 5×5×5 k-mesh, spin-polarised, light settings): 31 s on 16 vCPUs (Intel Xeon)"}, {"method": "rVV10", "program": "VASP 6.6.1", "values": {"formation energy": -0.459}}, {"method": "vdW-DF-cx", "program": "VASP 6.6.1", "values": {"formation energy": -0.526}}, {"method": "vdW-DF2", "program": "VASP 6.6.1", "values": {"formation energy": -0.411}}, {"method": "vdW-DF3-opt2", "program": "VASP 6.6.1", "values": {"formation energy": -0.516}}, {"method": "BEEF-vdW, with its ensemble's spread", "program": "VASP 6.6.1", "relaxed_again_from": "r²SCAN", "uncertainty_of_the_calculation": {"formation energy": 0.15}, "values": {"formation energy": -0.409}}], "meta-GGAs": [{"method": "LAK", "program": "VASP 6.6.1", "values": {"formation energy": -0.379}}, {"method": "MS2", "program": "VASP 6.6.1", "values": {"formation energy": -0.522}}, {"method": "OFR2", "program": "VASP 6.6.1", "notes": ["In our tests this functional took one or more elements, which it isn't run on, to energies that seem too low by over 0.1 eV per atom. A compound could do the same."], "values": {"formation energy": -0.506}}, {"method": "revTPSS", "program": "VASP 6.6.1", "notes": ["In our tests this functional took one or more elements, which it isn't run on, to energies that seem too low by over 0.1 eV per atom. A compound could do the same."], "values": {"formation energy": -0.5}}, {"method": "r²SCAN", "program": "our DFT code", "values": {"formation energy": -0.506, "cohesive energy": 4.66}, "vCPU_hours": 0.59, "longest_run": "Our DFT code, r²SCAN single point (8 atoms, 200 k-points, spin-polarised, light settings): 23 s on 4 vCPUs (AMD EPYC)"}, {"method": "r²SCAN", "program": "VASP 6.6.1", "values": {"formation energy": -0.511, "cohesive energy": 4.66}}, {"method": "r²SCAN", "program": "ABINIT 10.8.3", "values": {"formation energy": -0.518}}, {"method": "r²SCAN+D3", "program": "our DFT code", "values": {"formation energy": -0.516}, "vCPU_hours": 0.83, "longest_run": "Our DFT code, r²SCAN+D3 single point (16 atoms, 120 k-points, spin-polarised, light settings): 50 s on 16 vCPUs (Intel Xeon)"}, {"method": "r²SCAN+D4", "program": "our DFT code", "values": {"formation energy": -0.504}, "vCPU_hours": 0.62, "longest_run": "Our DFT code, r²SCAN+D4 single point (16 atoms, 108 k-points, spin-polarised, light settings): 31 s on 16 vCPUs (Intel Xeon)"}, {"method": "r²SCAN+rVV10", "program": "our DFT code", "values": {"formation energy": -0.516, "cohesive energy": 5.05}, "vCPU_hours": 0.79, "longest_run": "Our DFT code, r²SCAN+rVV10 single point (16 atoms, 120 k-points, spin-polarised, light settings): 44 s on 16 vCPUs (AMD EPYC)"}, {"method": "r²SCAN-L", "program": "VASP 6.6.1", "notes": ["In our tests this functional took one or more elements, which it isn't run on, to energies that seem too low by over 0.1 eV per atom. A compound could do the same."], "values": {"formation energy": -0.423}}, {"method": "SCAN", "program": "VASP 6.6.1", "values": {"formation energy": -0.625}}, {"method": "r²SCAN+rVV10, corrected for spin–orbit coupling", "program": "our DFT code", "structure_from": "r²SCAN+rVV10", "spin_orbit_shift_from": {"formation energy": "r²SCAN+rVV10+SOC in our DFT code", "cohesive energy": "r²SCAN+rVV10+SOC in our DFT code"}, "values": {"formation energy": -0.543}, "vCPU_hours": 0.13, "longest_run": "Our DFT code, r²SCAN+rVV10+SOC single point with density of states (8 atoms, 180 k-points, 1,440-point k-mesh for the density of states): 29 s on 16 vCPUs (AMD EPYC)"}, {"method": "r²SCAN, corrected for spin–orbit coupling", "program": "our DFT code", "structure_from": "r²SCAN", "spin_orbit_shift_from": {"formation energy": "r²SCAN+SOC in our DFT code", "cohesive energy": "r²SCAN+SOC in our DFT code"}, "values": {"formation energy": -0.533}, "vCPU_hours": 0.15, "longest_run": "Our DFT code, r²SCAN+SOC single point with density of states (8 atoms, 180 k-points, 1,440-point k-mesh for the density of states): 33 s on 16 vCPUs (AMD EPYC)"}], "hybrid functionals": [{"method": "B3LYP", "program": "our DFT code", "values": {"formation energy": -0.467}, "vCPU_hours": 1.5, "longest_run": "Our DFT code, B3LYP relaxation (8 atoms, 100 k-points, 6 steps): 3.6 min on 16 vCPUs (AMD EPYC)"}, {"method": "HSE06", "program": "our DFT code", "values": {"formation energy": -0.491}, "vCPU_hours": 2.7, "longest_run": "Our DFT code, HSE06 relaxation (8 atoms, 100 k-points, 4 steps): 7.9 min on 16 vCPUs (AMD EPYC)"}, {"method": "HSE06+D3", "program": "our DFT code", "values": {"formation energy": -0.525}, "vCPU_hours": 1.6, "longest_run": "Our DFT code, HSE06+D3 relaxation (8 atoms, 100 k-points, 6 steps): 3.1 min on 16 vCPUs (AMD EPYC)"}, {"method": "HSEsol", "program": "our DFT code", "values": {"formation energy": -0.52}, "vCPU_hours": 2.0, "longest_run": "Our DFT code, HSEsol relaxation (8 atoms, 100 k-points, 6 steps): 5.7 min on 16 vCPUs (AMD EPYC)"}, {"method": "PBE0", "program": "our DFT code", "values": {"formation energy": -0.488}, "vCPU_hours": 1.2, "longest_run": "Our DFT code, PBE0 relaxation (8 atoms, 100 k-points, 4 steps): 2.6 min on 16 vCPUs (AMD EPYC)"}, {"method": "r²SCAN0", "program": "our DFT code", "values": {"formation energy": -0.512}, "vCPU_hours": 1.3, "longest_run": "Our DFT code, r²SCAN0 relaxation (8 atoms, 100 k-points, 5 steps): 2.8 min on 16 vCPUs (AMD EPYC)"}, {"method": "r²SCANh", "program": "our DFT code", "values": {"formation energy": -0.509}, "vCPU_hours": 1.6, "longest_run": "Our DFT code, r²SCANh relaxation (8 atoms, 100 k-points, 4 steps): 4.3 min on 16 vCPUs (AMD EPYC)"}, {"method": "HSE06, corrected for spin–orbit coupling", "program": "our DFT code", "structure_from": "HSE06", "spin_orbit_shift_from": {"formation energy": "r²SCAN+SOC in our DFT code"}, "values": {"formation energy": -0.518}, "vCPU_hours": 0.12, "longest_run": "Our DFT code, r²SCAN+SOC single point with density of states (8 atoms, 180 k-points, 1,440-point k-mesh for the density of states): 26 s on 16 vCPUs (AMD EPYC)"}], "the RPA": [{"method": "RPA", "program": "VASP 6.6.1", "structure_from": "r²SCAN", "uncertainty_of_the_calculation": {"formation energy": 0.03, "cohesive energy": 0.11}, "notes": ["The RPA's orbitals, r²SCAN's and not PBEsol's, were chosen here partly because they matched measured energies and volumes slightly better, in tests that may have included this crystal."], "values": {"formation energy": -0.46, "cohesive energy": 4.51}}]}, "without_a_value": [{"methods": ["HSE06 in VASP"], "why": "It gave no result. The cell is over our size limit for HSE06 in VASP, which counts its volume, electrons and k-points."}, {"methods": ["AFQMC on cohesion, on r²SCAN in our DFT code"], "why": "Our set-up doesn't run it: AFQMC isn't set up for Hf, for want of an atomic dataset with which its Hartree–Fock and RPA parts are known to be sound."}, {"methods": ["diffusion Monte Carlo on cohesion, on r²SCAN in our DFT code"], "why": "Our set-up doesn't run it: This tool has no energy for a free atom of Hf."}]}